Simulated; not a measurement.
{"formula": "BaAg2U2S7", "space_group": "I4/mmm", "property": "magnetic ground state among collinear orders", "method": {"name": "r²SCAN+rVV10", "program": "dft", "known_error": "On compounds of Ce, Yb and the actinides in our tests, it told rightly whether a magnet has a net moment or is an antiferromagnet in 29 of 41, and gave moments to 30 of 43 that have no magnetic order. Its competing phases and elements may have used any of our builds. Put on one zero, their energies agreed within 0.13 meV per atom in nine of ten, but about one magnetic run in fifty ended in another state."}, "notes": ["The moments are spins alone, and a site's is that within a sphere whose radius is about 0.4 of its atom's shortest bond.", "A label such as S3 counts that element's sites, in the structure's order.", "The values with spin–orbit coupling rest on a further run, with no atom moved and the spins started along c. All the others leave it out. A small change in an actinide's spin doesn't show that the coupling matters little.", "A partly filled 5f shell has several states in r²SCAN, and a calculation can end in one that is up to 0.1 eV per atom above the lowest, with another gap and another ranking of the magnetic orders. An order of the 5f electrons can distort a crystal far more here than it really does: in our tests it strained a cubic one by 3.5%.", "The moments on uranium are the spins alone, without the orbital moment, which opposes the spin and is usually as large or larger. The real moments on uranium, and their order, may be quite different, or they may vanish.", "r²SCAN puts the filled 5f levels of uranium too high and the empty ones too low, which can close a gap.", "r²SCAN+rVV10 can give a metal moments that are too large, or that the real one lacks, and can choose the wrong order."], "caution": "Some of these results are doubtful; see the notes after them.", "structure": {"cell": {"a": 5.267, "c": 20.339}, "sites": [["Ag", "4d", 0, 0.5, 0.25], ["Ba", "2a", 0, 0, 0], ["U", "4e", 0, 0, 0.3725], ["S", "2b", 0, 0, 0.5], ["S", "4e", 0, 0, 0.2482], ["S", "8g", 0, 0.5, 0.1117]], "relaxed_in": "r²SCAN+rVV10", "starting_structure": "a calculated one from the Alexandria database"}, "values": {"magnetic_order": "antiferromagnetic", "kind_of_order_is_decided_in_this_method": true, "net_moment_μB_per_formula_unit": 0.0, "site_moments_μB": {"Ag": [0.05, -0.05], "U": [1.26, -1.26], "S3": [0.07, -0.07], "S2": [0.09, -0.09]}, "with_spin_orbit": {"sizes_of_spin_moments_μB": {"U": 1.16}}, "without_it_on_the_same_k_points": {"sizes_of_spin_moments_μB": {"U": 1.27}}, "list_of_orders": [{"order": "the ground state's order (spins opposed in all of the U–U pairs at 5.19 Å, none at 5.26 Å and none at 6.22 Å)", "energy_meV_per_magnetic_atom": -9.7}, {"order": "spins opposed in all of the U–U pairs at 5.19 Å, none at 5.26 Å and all at 6.22 Å", "energy_meV_per_magnetic_atom": -7.7}, {"order": "spins opposed in all of the U–U pairs at 5.19 Å, half at 5.26 Å and half at 6.22 Å", "energy_meV_per_magnetic_atom": -4.3}, {"order": "parallel spins", "energy_meV_per_magnetic_atom": 0}, {"order": "spins opposed in all of the U–U pairs at 5.19 Å, all at 5.26 Å and half at 6.22 Å", "energy_meV_per_magnetic_atom": 1.0}]}, "ground_state": {"method": "r²SCAN+rVV10", "program": "dft", "energy_above_hull_meV_per_atom": 25}, "notes_on_the_results": {"notes": ["By their coarse meshes of k-points, the list's energies can be several meV off.", "The crystal's relaxation moved far from the starting structure.", "The crystal's relaxation began in space group Immm with 12 atoms in the primitive cell, and ended within 0.03 Å of the higher symmetry of space group I4/mmm.", "Spins are opposed in all of the U–U pairs at 5.19 Å and in none at 5.27 Å. The spins form (001) layers 5.0 to 5.2 Å apart, two up and two down. The pairs that S bridges at over 140° are U–S–U at 5.19 Å (180°), all opposed; and U–S–U at 5.27 Å (166°), all parallel.", "This is the lowest state found from 15 collinear starts. The list's distances and energies, per U, are from rougher runs with fewer k-points, on the structure relaxed from parallel spins. With the two compared states relaxed and with the full k-points, this state lies 9.3 meV per U below parallel spins. The list leaves out further states, from +1.7 up.", "The ground state's bands, in r²SCAN+rVV10, touch or overlap only slightly, and that functional can close a real gap.", "Spin–orbit coupling takes the ground state's density of states at the Fermi level from 0.14 to 0.20 per eV per atom."]}}